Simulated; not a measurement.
{"formula": "LaSF", "space_group": "P6_3/mmc", "property": "lattice thermal conductivity", "of": {"temperature_K": 600}, "method": {"name": "the phonons' Boltzmann equation with three-phonon, four-phonon and isotope scattering, and wave-like tunnelling between branches, on forces from r²SCAN", "program": "The DFT code, phono3py 4.13 and FourPhonon 1.3, with our own scripts for the force constants", "known_error": "In our test of r²SCAN near 300 K on 7 crystals with such strongly damped phonons, it was typically a factor of 1.4 from the measured value, and mostly too low."}, "notes": ["The crystal is taken as perfectly ordered, and any mixing of its elements on one kind of site, as in a solid solution, would usually lower the conductivity, and greatly if their masses differ widely.", "The conductivity is a mean over directions, for the perfect lattice as it is at 0 K, whether or not that survives to this temperature.", "The force constants were fitted to the forces in 92 randomly displaced supercells, with Born charges found by perturbation theory with r²SCAN.", "The strongest bonds set the cubic forces' share, which says little of a loosely held atom.", "The carriers' medians are weighted by the heat that each mode carries, and that of the free path needn't be the product of the other two. These medians follow whichever modes still carry the heat, so more scattering can raise them.", "Branches are counted from the lowest at each wavevector.", "The phonons' mesh has 2,025 wavevectors, and a listed mode's share of the heat is that of all its equivalent wavevectors together. The modes nearest Γ also stand for the longer waves that the mesh misses, so their shares, and those of the lowest frequencies, depend on the mesh.", "Tunnelling between branches is in the conductivity, and is left out of the shares of the heat and of the medians.", "Wavevectors q are in the reciprocal axes of the conventional cell.", "The remaining notes are on the crystal's structure and ground state.", "The gap in r²SCAN is typically 20 to 30% too narrow, by our tests."], "caution": "Some of these results are doubtful; see the notes after them.", "values": {"conductivity_W_per_m_K": 2.1, "conductivity_by_axis_W_per_m_K": {"a": 2.3, "b": 2.3, "c": 1.7}, "isotopically_pure_conductivity_W_per_m_K": 2.1, "conductivity_in_100_nm_grains_W_per_m_K": 1.8, "conductivity_by_axis_within_one_100_nm_grain_W_per_m_K": {"a": 2.0, "b": 2.0, "c": 1.5}, "frequency_below_which_heat_is_carried_in_100_nm_grains_cm-1": {"50%": 91, "90%": 181}, "percent_of_heat_by_the_lowest_three_branches_in_100_nm_grains": 47, "lattice_thermal_diffusivity_mm2_per_s": 1.0, "isochoric_heat_capacity_MJ_per_m3_K": 2.06, "heat_carriers": {"median_free_path_nm": 4.9, "median_speed_km_per_s": 2.6, "median_lifetime_ps": 2.0, "percent_of_heat_capacity_that_carries_half_the_heat": 3.1}, "frequency_below_which_heat_is_carried_cm-1": {"50%": 82, "90%": 172}, "percent_of_heat_by_frequency_cm-1": {"0 to 25": 10, "25 to 50": 19, "50 to 75": 18, "75 to 100": 15, "100 to 125": 13, "125 to 150": 10, "150 to 175": 5, "175 to 200": 2, "200 to 225": 2, "225 to 250": 2, "over 250": 4}, "percent_of_heat_by_branch": {"1": 14, "2": 18, "3": 20, "4": 11, "5": 14, "6": 6, "7 to 18": 17}, "modes_that_carry_the_most_heat": [{"branch": 3, "at": "q = (1/15, 0, 0)", "equivalent_wavevectors": 6, "frequency_cm-1": 36, "speed_km_per_s": 5.7, "lifetime_ps": 12, "percent_of_heat": 4.5}, {"branch": 3, "at": "q = (1/15, 0, 1/9)", "equivalent_wavevectors": 12, "frequency_cm-1": 42, "speed_km_per_s": 5.3, "lifetime_ps": 7.4, "percent_of_heat": 3.8}, {"branch": 2, "at": "q = (1/15, 0, 1/9)", "equivalent_wavevectors": 12, "frequency_cm-1": 23, "speed_km_per_s": 2.9, "lifetime_ps": 17, "percent_of_heat": 2.6}, {"branch": 1, "at": "q = (1/15, 0, 1/9)", "equivalent_wavevectors": 12, "frequency_cm-1": 22, "speed_km_per_s": 2.8, "lifetime_ps": 12, "percent_of_heat": 1.6}, {"branch": 3, "at": "q = (1/15, 0, 2/9)", "equivalent_wavevectors": 12, "frequency_cm-1": 56, "speed_km_per_s": 4.7, "lifetime_ps": 4.9, "percent_of_heat": 1.5}, {"branch": 3, "at": "q = (0, 0, 1/9)", "equivalent_wavevectors": 2, "frequency_cm-1": 23, "speed_km_per_s": 4.7, "lifetime_ps": 22, "percent_of_heat": 1.4}, {"branch": 1, "at": "q = (1/15, 0, 0)", "equivalent_wavevectors": 6, "frequency_cm-1": 17, "speed_km_per_s": 2.7, "lifetime_ps": 17, "percent_of_heat": 1.4}, {"branch": 2, "at": "q = (1/15, 0, 2/9)", "equivalent_wavevectors": 12, "frequency_cm-1": 34, "speed_km_per_s": 2.9, "lifetime_ps": 11, "percent_of_heat": 1.3}], "heat_capacity_weighted_anharmonic_linewidth_percent_of_frequency": 5.2, "cubic_forces_at_classical_thermal_displacements_percent_of_harmonic": 21, "four_phonon_percent_of_heat_carrying_phonons_scattering": 12, "tunnelling_percent_of_conductivity": 12}, "structure": {"cell": {"a": 4.175, "c": 7.806}, "sites": [["La", "2c", "1/3", "2/3", 0.25], ["S", "2a", 0, 0, 0], ["F", "2d", "1/3", "2/3", 0.75]], "relaxed_in": "r²SCAN", "starting_structure": "a calculated one from the Open Quantum Materials Database"}, "ground_state": {"method": "r²SCAN", "program": "dft", "energy_above_hull_meV_per_atom": 30, "magnetic_order": "none"}, "notes_on_the_results": {"notes": ["The conductivity would be 12% higher without four-phonon scattering, and 1% lower in the relaxation-time approximation.", "Our own correction for the longest sound waves, which phono3py's mesh samples poorly, gives 7% of the conductivity.", "The grains' walls are taken to scatter every phonon. The conductivity in grains includes 0.25 W/(m K) of tunnelling, which was calculated again with the walls' scattering added to the modes' widths. The values by axis within one grain include tunnelling.", "Tunnelling isn't calculated again for the mean values without four-phonon scattering and with one isotope of each element, but is held at 0.24 W/(m K).", "By the fitted force constants, the lowest optical mode at Γ is 80 cm⁻¹, moving the atoms mostly perpendicular to c, with 94% of its kinetic energy on La; and the lowest mode of the waves that double the cell, at A, is 57 cm⁻¹, moving the atoms mostly perpendicular to c, with 83% of its kinetic energy on La. A mode can be low because its atoms are heavy, so these shares needn't show which atom is held most loosely.", "At 600 K its phonons are strongly damped. Heat then also shifts their frequencies, which is left out, and can change the value by a third or more.", "A separate calculation of its harmonic spectrum, by frozen waves, found no imaginary mode at its own wavevectors.", "The remaining notes are on the crystal's structure and ground state.", "The crystal lies 30 meV per atom above another structure of this formula, a measured one (COD 1521890) in space group P4/nmm."]}, "run_times": {"this_property": ["Drawing of randomly displaced supercells: 1 s on 4 vCPUs (AMD EPYC).", "r²SCAN single point, 96 runs: from 9 s (18 atoms, 2×2×2 k-mesh) to 39 s (30 atoms, 2×2×2 k-mesh) on 4 vCPUs (Intel Xeon), summing to 38 min.", "r²SCAN DFPT permittivity and Born charges with their ground state (6 atoms, 196 k-points, further k-points of its own for the field's response): 47 s on 4 vCPUs (Intel Xeon).", "phono3py and FourPhonon, phonon Boltzmann transport with three-phonon scattering and randomly sampled four-phonon processes, after a fit of force constants to given forces (6 atoms, 2,025 three-phonon q-points): 2.5 min on 16 vCPUs (AMD EPYC).", "Together these used 3.2 vCPU-hours."]}}